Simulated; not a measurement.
{"formula": "BaCeAuSe2S", "space_group": "Cmcm", "property": "orbital make-up of the electronic states", "method": {"name": "r²SCAN+rVV10, with Löwdin's projections of the states", "program": "our DFT code", "known_error": "In our tests on 61 crystals, our DFT code and VASP agreed within 0.05 eV on a centre and 1 point on a share nine times in ten, but another choice of orbitals often changes a share by 10 to 60% of itself, and typically moves a centre by 0.1 eV, or by 0.3 for an early metal's d and 0.7 for a metal's p."}, "notes": ["Our DFT code projects the states on free atoms' orbitals, made orthogonal by Löwdin's method, and our own script averages over energy, so counts and shares are approximate.", "A shell's centre is the mean energy of the middle 80% of its filled states, over all its element's atoms, and its marks are the means around their 10% and 90% points. Its count includes its share of the bonds, so a formally empty shell has one too.", "Energies are from the valence-band top, and states are counted down to −12 eV, or −17 for Ba 5p, Ce 5d, Se 4p and S 3p. A shell may have gaps between its marks, so its centre is a mean and needn't be a level. Weight in a distant band can pull a mark far out, and the centre too.", "The shares of the highest filled and the lowest empty state are means over any states that are degenerate with them. Those within 0.3 eV can differ, since a flatter band nearby can outweigh that state.", "The rest of the states lies in shells that aren't named, such as most elements' outer s, or in no orbital, as between the atoms. Most metals' empty p shells aren't projected on, so their neighbours' counts and shares take in part of that weight.", "The empty d shell of Ba is projected on for the shares, and not for the counts.", "The d shells of Ba and Ce are wide enough to take in part of the neighbours' states, so their weight in the filled states can be too high.", "The remaining notes are on the crystal's structure and ground state.", "r²SCAN leaves the 4f electron of trivalent Ce at the Fermi level, which can make an insulator a metal. A partly filled 4f shell has several states in r²SCAN, and a calculation can end in one that is up to 0.1 eV per atom above the lowest.", "Beside the open 4f shell of trivalent Ce, Eu or Yb, the gap in r²SCAN+rVV10 usually opens at the 4f levels, and was 4 to 8 times too narrow in our tests on five oxides.", "r²SCAN+rVV10 can choose the wrong magnetic order, or give one to a crystal that really has none."], "caution": "The crystal's structure or ground state is in some doubt; see the notes after the results.", "structure": {"cell": {"a": 4.281, "b": 13.966, "c": 10.698}, "sites": [["Ba", "4c", 0, 0.2599, 0.25], ["Ce", "4a", 0, 0, 0], ["Au", "4c", 0, 0.5302, 0.25], ["Se", "8f", 0, 0.3555, 0.5572], ["S", "4c", 0, 0.9258, 0.25]], "relaxed_in": "r²SCAN+rVV10", "starting_structure": "a calculated one from the Open Quantum Materials Database"}, "values": {"filled_shells": {"Ba 5p": {"electrons_per_atom": 6.0, "centre_eV": -13.73, "lower_mark_eV": -14.4, "upper_mark_eV": -12.8}, "Ce 5d": {"electrons_per_atom": 1.9, "centre_eV": null, "lower_mark_eV": null, "upper_mark_eV": -2.0}, "Ce 4f": {"electrons_per_atom": 1.3, "centre_eV": -0.25, "lower_mark_eV": -2.2, "upper_mark_eV": 0.0}, "Au 5d": {"electrons_per_atom": 9.6, "centre_eV": -4.58, "lower_mark_eV": -5.7, "upper_mark_eV": -2.1}, "Se 4p": {"electrons_per_atom": 4.9, "centre_eV": -3.03, "lower_mark_eV": -5.2, "upper_mark_eV": -1.6}, "S 3p": {"electrons_per_atom": 4.8, "centre_eV": -3.89, "lower_mark_eV": -6.0, "upper_mark_eV": -1.8}}, "shares_within_0.3_eV_of_the_valence_band_top_percent": {"Ce 4f": 98, "Au 5d": 1}, "shares_within_0.3_eV_of_the_conduction_band_bottom_percent": {"Ce 4f": 69, "Ce 5d": 10, "Ba 5d": 9, "Se 4p": 3, "S 3p": 2, "Au 5d": 1, "the rest": 7}, "shares_of_the_highest_filled_state_percent": {"Ce 4f": 98, "Se 4p": 1, "Au 5d": 1}, "shares_of_the_lowest_empty_state_percent": {"Ce 4f": 50, "Ba 5d": 15, "Se 4p": 5, "S 3p": 1, "the rest": 29}}, "ground_state": {"method": "r²SCAN+rVV10", "program": "our DFT code", "energy_above_hull_meV_per_atom": 7, "magnetic_order": "antiferromagnetic", "kind_of_order_is_decided_in_this_method": false}, "notes_on_the_results": {"notes": ["Part of Ce 5d lies far down, among the s bands, which pull its lower mark down to −12.1 eV, and can pull its centre too, which comes out at −4.30 eV, so neither is given as a value.", "The highest energy at which Ba 5p holds most of the states is −13.51 eV, with no empty range between that and the next filled states.", "These states are calculated without spin–orbit coupling, which would split Au 5d, Ba 5p, Ce 4f and Se 4p.", "The remaining notes are on the crystal's structure and ground state.", "The magnetic order is undecided, since the states that were compared may fill their orbitals differently."]}, "run_times": {"this_property": ["Our DFT code, r²SCAN+rVV10 single point with density of states, 2 runs (24 atoms, 60 k-points, 336-point k-mesh for the density of states, spin-polarised): 10 to 14 min each on 16 vCPUs (Intel Xeon).", "Of these, the runs added for the analysis of the shells (methods run: r²SCAN+rVV10) used 3.8 vCPU-hours.", "Of these, the runs added for the analysis of the band edges (methods run: r²SCAN+rVV10) used 2.7 vCPU-hours.", "A calculation may also rest on runs that weren't added for it."]}}